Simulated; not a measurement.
{"material": "amorphous SiO₂/largely crystalline HfO₂ with an oxide layer of 75% Yb and 25% Sr", "family": "dipole layers between amorphous silica and largely crystalline hafnia", "design": {"dopant": "Yb", "codopant": "Sr", "share": 25}, "added_cations_1e14_per_cm2": {"Sr": 1.81, "Yb": 5.44}, "method": "Learned potentials made this structure. NEP89 quenched the two films, and PET-MAD relaxed them, and then, with every mass set to 25 u, melted the middle of the stack at 5000 K, held it at 3200 K for 4.5 ps, cooled it to 1400 K in 9 ps and then to 100 K, and relaxed it. r²SCAN in VASP at 420 eV (PAW, Γ point, dipole correction) then relaxed it for up to 12 steps, towards 0.12 eV/Å. Atoms tagged 0 stayed where the potentials put them, and those tagged 2 moved as one body. A threshold shift is the vacuum step of a blank, which is the same stack with a layer of HfO₂, less this stack's. The learned potential is poor for open 4f shells, so it melted Lu in place of Yb, and only the DFT relaxation tells the two apart. There Yb is trivalent, with its 4f electrons held in the core, so their levels are left out of the gap. Our DFT code has no PAW file of Eu, Gd or Yb with 4f in the core, so VASP calculated these cells. The undoped ones are our DFT code's.", "check_against_measurements": "This method missed its check: for six elements, differences between mean shifts were 0.32 V off, where 0.25 was allowed and predicting no change gives 0.44. That supports a large change's direction, and not its size. The other quantities are unchecked. Measured with Sr alone, in other stacks: the most negative of five caps of unknown dose (Kirsch et al., Applied Physics Letters, 2008), whose shifts were 0.25 to 0.6 V in size (Sivasubramani et al., VLSI Symposium 2007). No measured shift was compared for Yb.", "limits": "There is no silicon channel, gate metal or fixed charge, and the layer was put at the interface by hand. The potentials have no explicit long-range electrostatics. PET-MAD's energies favour large dipoles more than r²SCAN's do, so it probably exaggerates differences between layers. The slab's free faces can set its gap. The melt's height is fixed by an assumed volume for each oxide, which the added thickness mostly repeats.", "note": "This is one small glass. Its step scatters from glass to glass by 0.6 to 1.2 V, depending on the layer, so only the mean of many is a prediction. A state's shares are of its weight inside VASP's PAW spheres, and another division would give other shares.", "zero_of_the_shifts": "The blank only adds HfO₂ to HfO₂, which should shift nothing, yet its vacuum step lies 0.26 ± 0.05 V from that of the stack with no layer, for an unknown cause. So the zero of these shifts is unsure by about that much, and those from the blank were mostly more negative than the measured ones.", "threshold_shift_of_all_cells_V": {"mean": -0.468, "standard_error": 0.078, "cells": 127, "mean_from_the_stack_with_no_layer": -0.205}, "r2SCAN": {"vacuum_step_hafnia_less_silica_eV": -1.486, "slab_gap_eV": 3.261, "highest_filled_state_shares": {"Si": 0.03, "O": 0.97, "Hf": 0.0, "Sr": 0.0, "Yb": 0.0}, "lowest_empty_state_shares": {"Si": 0.07, "O": 0.36, "Hf": 0.22, "Sr": 0.05, "Yb": 0.29}, "threshold_shift_V": -0.447, "largest_force_left_eV_per_angstrom": 1.188, "dopants": {"Sr": {"effective_coordination_number": 5.22, "oxygen_bond_angstrom": 2.587, "share_of_its_oxygens_on_Si": 0.8, "share_of_its_oxygens_on_Hf": 0.4}, "Yb": {"effective_coordination_number": 5.18, "oxygen_bond_angstrom": 2.193, "share_of_its_oxygens_on_Si": 0.29, "share_of_its_oxygens_on_Hf": 0.82}}, "Si_O_Si_bridges": 42, "oxygens_on_one_Si": 12, "O_O_bonds": 0}, "structure_from_the_learned_potentials": {"cell_angstrom": [10.5, 10.5, 29.0], "elements": "Si O O O O Si Si O O O Si O Si O O Si Si O Si Si O O O O O O O Si O O Si O O O O O O O Si O Si Si O O Si O Si O O O O Si O O O O Si O O O Si O O Si O O Si O O Si Si Si O Hf Hf O O O O O O O O Hf O Hf O O O O O Hf O Hf O Hf O O O O O Hf Hf O O Hf Hf O O O O O Hf Hf O O O O Hf Hf O O O O Hf Hf O O O O Hf Hf O O Hf Hf O Hf Hf O O O Hf O O O O Sr O Sr Yb O Yb Yb Yb O Yb O O O Yb O O", "tags": "0000010110110111001010101011001011000011011001010110110111100001101001002212221211111122212121211221211122121112221111221221121112222221122122111111111111111111111", "positions_angstrom": [[2.89, 8.423, 5.755], [7.888, 6.806, 6.103], [8.286, 2.009, 7.082], [9.665, 8.575, 5.607], [4.387, 8.602, 5.18], [8.721, 1.407, 12.455], [6.776, 9.222, 8.637], [4.386, 3.604, 9.885], [0.09, 5.648, 17.504], [8.072, 8.752, 7.773], [3.59, 8.638, 16.225], [2.385, 5.012, 10.501], [1.938, 3.24, 6.822], [6.95, 10.478, 9.584], [4.892, 5.186, 15.717], [9.214, 5.657, 9.853], [1.843, 8.073, 8.296], [3.144, 2.26, 6.343], [0.881, 7.582, 11.212], [1.388, 6.0, 6.297], [6.119, 2.031, 10.616], [4.971, 0.527, 5.59], [0.159, 8.69, 12.292], [1.742, 9.541, 5.398], [7.632, 5.716, 10.344], [8.966, 5.626, 8.292], [10.327, 4.464, 10.005], [5.136, 6.251, 16.956], [0.643, 9.047, 7.755], [0.4, 2.81, 6.518], [0.073, 1.504, 10.179], [2.182, 4.626, 6.059], [2.145, 10.413, 13.025], [7.978, 2.467, 13.44], [7.006, 9.18, 5.345], [5.868, 2.868, 6.034], [1.496, 6.551, 7.828], [10.315, 5.756, 5.999], [0.702, 10.287, 12.393], [6.462, 8.031, 9.751], [8.16, 8.385, 6.178], [6.396, 0.48, 11.026], [7.653, 0.247, 12.044], [10.125, 0.452, 6.127], [8.85, 5.644, 6.668], [1.283, 2.51, 10.586], [0.329, 9.528, 6.217], [1.805, 8.091, 9.946], [4.987, 1.571, 8.094], [9.264, 2.002, 11.035], [4.907, 6.139, 10.15], [9.874, 1.693, 7.099], [0.572, 0.107, 10.803], [5.122, 10.306, 11.758], [2.157, 7.042, 5.32], [6.224, 6.143, 7.84], [6.359, 6.386, 9.341], [4.329, 5.091, 12.32], [2.391, 7.692, 15.612], [5.635, 9.435, 7.51], [4.702, 1.822, 6.501], [6.578, 3.609, 8.396], [3.113, 8.473, 7.372], [4.003, 4.908, 10.772], [9.983, 0.599, 13.17], [1.97, 3.516, 8.407], [1.372, 3.945, 9.84], [10.328, 1.296, 8.584], [8.047, 4.34, 6.204], [5.526, 2.674, 9.221], [7.188, 3.207, 6.926], [5.518, 9.542, 5.896], [3.494, 2.052, 21.993], [10.493, 0.582, 23.386], [1.586, 6.448, 14.227], [6.989, 2.052, 21.997], [5.239, 4.539, 23.762], [5.244, 6.981, 23.813], [8.998, 0.406, 19.377], [5.245, 9.789, 23.759], [1.418, 0.454, 19.252], [8.149, 8.3, 15.518], [8.703, 8.515, 20.19], [6.688, 9.449, 16.043], [8.743, 3.028, 16.131], [10.443, 4.678, 19.608], [10.49, 4.58, 21.805], [10.488, 7.303, 22.0], [10.499, 9.831, 21.801], [3.789, 1.069, 18.753], [1.746, 9.786, 23.756], [3.378, 9.797, 19.626], [3.491, 4.581, 21.807], [3.62, 4.985, 19.712], [10.492, 2.055, 21.999], [6.959, 4.985, 19.71], [1.714, 5.822, 19.687], [3.492, 7.301, 22.003], [8.74, 4.54, 23.761], [6.329, 0.276, 14.517], [6.996, 7.299, 21.994], [10.442, 9.606, 19.661], [7.134, 9.8, 19.692], [0.075, 3.08, 18.247], [1.746, 1.728, 23.809], [3.494, 0.582, 23.384], [3.613, 3.515, 15.703], [8.738, 6.984, 23.82], [3.125, 8.922, 17.75], [5.141, 3.439, 20.17], [8.761, 5.902, 19.439], [3.498, 9.826, 21.802], [6.992, 5.833, 23.389], [8.74, 3.17, 22.288], [3.594, 3.636, 18.042], [5.058, 7.805, 16.24], [6.596, 6.148, 17.644], [8.785, 3.436, 20.173], [6.991, 0.584, 23.388], [8.741, 8.419, 22.285], [5.279, 5.989, 20.048], [1.739, 4.536, 23.761], [8.746, 9.792, 23.753], [5.197, 9.065, 20.075], [7.189, 1.952, 15.354], [1.741, 8.417, 22.285], [6.564, 1.079, 19.076], [10.182, 6.414, 14.336], [1.976, 4.708, 15.01], [5.24, 1.733, 23.815], [5.241, 3.172, 22.287], [5.245, 8.418, 22.286], [1.736, 6.978, 23.815], [6.992, 9.829, 21.804], [10.487, 5.832, 23.391], [2.004, 2.199, 18.495], [1.826, 3.346, 20.138], [1.742, 3.17, 22.285], [3.489, 5.831, 23.392], [7.104, 8.848, 17.941], [8.74, 1.732, 23.815], [6.993, 4.577, 21.806], [5.315, 2.424, 18.417], [4.105, 2.58, 14.082], [1.811, 8.538, 20.108], [10.013, 6.859, 10.681], [1.877, 6.887, 12.295], [5.096, 7.812, 11.9], [7.726, 0.6, 16.648], [6.315, 4.734, 13.404], [4.122, 0.561, 13.612], [5.462, 2.478, 16.327], [8.761, 7.804, 13.579], [0.175, 3.909, 16.24], [8.624, 7.257, 17.767], [1.931, 2.517, 16.448], [8.534, 2.164, 18.344], [10.42, 8.43, 18.038], [3.776, 6.228, 17.883], [6.947, 3.618, 18.271], [1.663, 7.173, 18.082], [4.047, 9.906, 15.401], [6.996, 6.986, 13.095]]}, "structure_after_r2SCAN": {"cell_angstrom": [10.5, 10.5, 29.0], "elements": "Si O O O O Si Si O O O Si O Si O O Si Si O Si Si O O O O O O O Si O O Si O O O O O O O Si O Si Si O O Si O Si O O O O Si O O O O Si O O O Si O O Si O O Si O O Si Si Si O Hf Hf O O O O O O O O Hf O Hf O O O O O Hf O Hf O Hf O O O O O Hf Hf O O Hf Hf O O O O O Hf Hf O O O O Hf Hf O O O O Hf Hf O O O O Hf Hf O O Hf Hf O Hf Hf O O O Hf O O O O Sr O Sr Yb O Yb Yb Yb O Yb O O O Yb O O", "tags": "0000010110110111001010101011001011000011011001010110110111100001101001002212221211111122212121211221211122121112221111221221121112222221122122111111111111111111111", "positions_angstrom": [[2.89, 8.423, 5.755], [7.888, 6.806, 6.103], [8.286, 2.009, 7.082], [9.665, 8.575, 5.607], [4.387, 8.602, 5.18], [8.804, 1.25, 12.295], [6.776, 9.222, 8.637], [4.436, 3.659, 9.957], [0.557, 4.712, 17.11], [8.072, 8.752, 7.773], [4.088, 7.673, 15.705], [2.372, 5.038, 10.42], [1.938, 3.24, 6.822], [6.948, 10.587, 9.407], [5.459, 4.331, 15.392], [9.283, 5.642, 9.842], [1.843, 8.073, 8.296], [3.144, 2.26, 6.343], [1.066, 7.551, 11.192], [1.388, 6.0, 6.297], [6.148, 2.045, 10.62], [4.971, 0.527, 5.59], [0.287, 8.591, 12.263], [1.742, 9.541, 5.398], [7.732, 5.744, 10.402], [8.966, 5.626, 8.292], [10.334, 4.404, 9.983], [5.706, 5.424, 16.591], [0.643, 9.047, 7.755], [0.4, 2.81, 6.518], [0.161, 1.455, 10.153], [2.182, 4.626, 6.059], [2.218, 10.378, 12.946], [7.938, 2.187, 13.281], [7.006, 9.18, 5.345], [5.868, 2.868, 6.034], [1.496, 6.551, 7.828], [10.315, 5.756, 5.999], [0.776, 10.194, 12.351], [6.523, 8.089, 9.834], [8.16, 8.385, 6.178], [6.465, 0.458, 10.899], [7.786, 0.112, 11.775], [10.125, 0.452, 6.127], [8.85, 5.644, 6.668], [1.357, 2.481, 10.581], [0.329, 9.528, 6.217], [1.856, 8.135, 9.905], [4.987, 1.571, 8.094], [9.36, 1.998, 10.976], [5.098, 6.09, 10.589], [9.874, 1.693, 7.099], [0.63, 0.044, 10.756], [5.228, 10.21, 11.597], [2.157, 7.042, 5.32], [6.1, 6.171, 8.027], [6.384, 6.434, 9.506], [3.909, 4.902, 12.526], [2.906, 6.592, 15.29], [5.635, 9.435, 7.51], [4.702, 1.822, 6.501], [6.578, 3.609, 8.396], [3.113, 8.473, 7.372], [3.95, 4.918, 10.873], [10.063, 0.54, 13.084], [1.97, 3.516, 8.407], [1.381, 3.913, 9.829], [10.328, 1.296, 8.584], [8.047, 4.34, 6.204], [5.522, 2.688, 9.227], [7.188, 3.207, 6.926], [5.518, 9.542, 5.896], [4.016, 1.0, 21.463], [11.015, -0.471, 22.856], [2.246, 5.508, 13.751], [7.511, 0.999, 21.467], [5.76, 3.486, 23.233], [5.766, 5.928, 23.284], [9.492, -0.586, 18.926], [5.767, 8.736, 23.229], [1.911, -0.521, 18.725], [9.033, 7.535, 15.178], [9.221, 7.486, 19.622], [7.444, 8.533, 15.588], [9.25, 2.047, 15.718], [10.968, 3.684, 19.12], [11.012, 3.527, 21.276], [11.01, 6.25, 21.47], [11.021, 8.778, 21.272], [4.27, 0.124, 18.355], [2.268, 8.733, 23.227], [3.901, 8.818, 19.127], [4.013, 3.528, 21.277], [4.141, 4.035, 19.26], [11.013, 1.002, 21.47], [7.478, 3.958, 19.211], [2.232, 4.823, 19.203], [4.014, 6.248, 21.473], [9.261, 3.487, 23.231], [6.731, -0.566, 14.226], [7.518, 6.246, 21.464], [10.972, 8.659, 19.164], [7.642, 8.83, 19.195], [0.6, 2.119, 17.739], [2.268, 0.675, 23.279], [4.016, -0.471, 22.854], [4.074, 2.778, 15.407], [9.26, 5.931, 23.29], [3.672, 8.057, 17.223], [5.663, 2.457, 19.69], [9.281, 4.871, 19.054], [4.02, 8.773, 21.272], [7.514, 4.78, 22.86], [9.262, 2.117, 21.758], [4.071, 2.715, 17.613], [5.609, 6.944, 15.808], [7.157, 5.25, 17.279], [9.295, 2.407, 19.664], [7.512, -0.469, 22.858], [9.263, 7.366, 21.755], [5.824, 4.971, 19.619], [2.261, 3.483, 23.232], [9.268, 8.74, 23.223], [5.711, 8.071, 19.557], [7.496, 1.162, 15.07], [2.263, 7.364, 21.755], [7.055, 0.092, 18.61], [10.819, 5.406, 13.818], [2.467, 3.807, 14.714], [5.761, 0.68, 23.286], [5.763, 2.119, 21.758], [5.766, 7.365, 21.756], [2.257, 5.925, 23.285], [7.514, 8.776, 21.275], [11.009, 4.779, 22.861], [2.495, 1.223, 17.986], [2.319, 2.318, 19.643], [2.264, 2.117, 21.756], [4.011, 4.778, 22.863], [7.63, 7.896, 17.457], [9.262, 0.679, 23.285], [7.515, 3.524, 21.276], [5.79, 1.424, 18.0], [4.654, 2.111, 13.673], [2.346, 7.546, 19.589], [10.153, 6.762, 10.752], [2.168, 6.891, 12.131], [5.576, 7.796, 12.343], [8.235, -0.265, 16.238], [6.345, 4.156, 12.902], [4.273, 0.092, 13.456], [5.736, 1.458, 15.948], [9.344, 6.837, 13.254], [0.63, 3.015, 15.775], [9.204, 6.334, 17.517], [2.459, 1.553, 15.957], [9.068, 1.18, 17.851], [10.992, 7.494, 17.566], [4.346, 5.36, 17.51], [7.417, 2.611, 17.727], [2.202, 6.221, 17.604], [4.308, 8.756, 14.566], [7.339, 6.448, 13.183]]}, "run_times": ["melt and quench of 2 cells with the learned potential PET-MAD, 64 runs (163 atoms): 2,283 to 5,986 s each on 4 vCPUs (AMD EPYC, Intel Xeon).", "r²SCAN relaxation in VASP, 127 runs (163 atoms): 1,312 to 5,011 s each on 16 vCPUs (AMD EPYC, Intel Xeon).", "HSE06 single point in VASP, 4 runs (163 atoms): 970 to 1,998 s each on 16 vCPUs (AMD EPYC)."]}